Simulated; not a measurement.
{"formula": "NaGaTe2", "space_group": "I4/mcm", "property": "Bader charges", "method": {"name": "r²SCAN+rVV10, with Bader's analysis of the density", "program": "our DFT code", "known_error": "In our tests on over 100 crystals, our DFT code's and VASP's mean charges of an element differed by 0.01 e in the median, and by about 0.3 e at most, in perchlorates, where our DFT code's match a calculation with all the electrons."}, "notes": ["A Bader charge is not an oxidation state: in a salt it's usually smaller, and in an alloy it also counts how the atoms share the space.", "Our own script averages the atoms' charges, and gives any maximum of the density on a bond between two like atoms of a non-metal or metalloid to those atoms.", "The values leave out spin–orbit coupling."], "caution": "The crystal's structure or ground state is in some doubt; see the notes after the results.", "values": {"mean_charges_e": {"Na": 0.86, "Ga": 0.7, "Te": -0.78}, "mean_basin_volumes_Å3": {"Na": 10.8, "Ga": 16.6, "Te": 42.9}}, "structure": {"cell": {"a": 8.152, "c": 6.812}, "sites": [["Na", "4a", 0, 0, 0.25], ["Ga", "4b", 0, 0.5, 0.25], ["Te", "8h", 0.1756, 0.6756, 0]], "relaxed_in": "r²SCAN+rVV10", "starting_structure": "a calculated one from the Alexandria database"}, "ground_state": {"method": "r²SCAN+rVV10", "program": "our DFT code", "energy_above_hull_meV_per_atom": 0, "magnetic_order": "none"}, "notes_on_the_results": {"notes": ["The remaining notes are on the crystal's structure and ground state.", "The crystal's relaxation began in space group C2/c with 8 atoms in the primitive cell, and ended within 0.03 Å of the higher symmetry of space group I4/mcm.", "An estimate puts this formula's other structure higher. It rests on a stored DFT result in our DFT code's r²SCAN, shifted by a fit to the scale of our DFT code's r²SCAN+rVV10. Only the shift depends on a structure that a learned potential relaxed.", "In r²SCAN+rVV10, a gap as narrow as this crystal's is often half the real one, or less."]}, "run_times": {"this_property": ["Our DFT code, r²SCAN+rVV10 single point with Bader charges (8 atoms, 192 k-points): 42 s on 4 vCPUs (Intel Xeon)."]}}